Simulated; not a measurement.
{"formula": "Ni6Si2B", "space_group": "P-62m", "property": "orbital make-up of the electronic states", "method": {"name": "r²SCAN, with Löwdin's projections of the states", "program": "our DFT code", "known_error": "In our tests on 61 crystals, our DFT code and VASP agreed within 0.05 eV on a centre and 1 point on a share nine times in ten, but another choice of orbitals often changes a share by 10 to 60% of itself, and typically moves a centre by 0.1 eV, or by 0.3 for an early metal's d and 0.7 for a metal's p."}, "notes": ["Our DFT code projects the states on free atoms' orbitals, made orthogonal by Löwdin's method, and our own script averages over energy, so counts and shares are approximate.", "A shell's centre is the mean energy of the middle 80% of its filled states, over all its element's atoms, and its marks are the means around their 10% and 90% points. Its count includes its share of the bonds, so a formally empty shell has one too.", "Energies are from the Fermi level, and states are counted down to −12 eV, or −17 for Si 3p and B 2p. A shell may have gaps between its marks, so its centre is a mean and needn't be a level. Weight in a distant band can pull a mark far out, and the centre too.", "Densities of states are of both spins, and are converged to about 5%, except beside narrow peaks and in dips. Those at the Fermi level are averaged over about 0.1 eV, so beside a steep edge they take in its tail.", "The rest of the states lies in shells that aren't named, such as most elements' outer s, or in no orbital, as between the atoms. Most metals' empty p shells aren't projected on, so their neighbours' counts and shares take in part of that weight."], "values": {"filled_shells": {"Ni 3d": {"electrons_per_atom": 8.9, "centre_eV": -2.21, "lower_mark_eV": -4.4, "upper_mark_eV": -0.7}, "Si 3p": {"electrons_per_atom": 3.1, "centre_eV": -4.96, "lower_mark_eV": -8.2, "upper_mark_eV": -1.9}, "B 2p": {"electrons_per_atom": 2.8, "centre_eV": -4.69, "lower_mark_eV": -7.2, "upper_mark_eV": -2.0}}, "states_at_the_fermi_level_per_eV_per_atom": 0.41, "mean_states_per_eV_per_atom_in_ranges_from_the_fermi_level": {"−1.5 to 0 eV": 1.6, "−0.3 to 0 eV": 0.53, "0 to 0.3 eV": 0.33, "0 to 1.5 eV": 0.22}, "shares_at_the_fermi_level_percent": {"Ni 3d": 70, "Si 3p": 13, "B 2p": 5, "the rest": 12}, "states_at_the_fermi_level_per_eV_per_atom_of_its_element": {"Ni 3d": 0.44, "Si 3p": 0.24, "B 2p": 0.19}}, "structure": {"cell": {"a": 6.065, "c": 2.826}, "sites": [["Ni", "3f", 0.2451, 0, 0], ["Ni", "3g", 0.6106, 0, 0.5], ["Si", "2c", "1/3", "2/3", 0], ["B", "1b", 0, 0, 0.5]], "relaxed_in": "r²SCAN", "starting_structure": "a measured one from the Crystallography Open Database"}, "ground_state": {"method": "r²SCAN", "program": "our DFT code", "energy_above_hull_meV_per_atom": 0, "magnetic_order": "none"}, "notes_on_the_results": {"notes": ["Within 1.5 eV of the Fermi level the density of states, per eV and atom and averaged over about 0.1 eV, is highest (2.57) at −1.35 eV. It stays above half of that from −1.63 to −0.68 eV. Within 1.5 eV of the Fermi level it is lowest (0.13) at +0.80 eV."]}, "run_times": {"this_property": ["Our DFT code, r²SCAN single point with density of states (9 atoms, 637 k-points, 3,887-point k-mesh for the density of states): 38 s on 4 vCPUs (AMD EPYC)."]}}